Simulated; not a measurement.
{"formula": "YCuO3", "space_group": "Pbcm", "property": "spin–orbit splittings at the band edges", "method": {"name": "r²SCAN with spin–orbit coupling", "program": "dft", "known_error": "In our tests on 11 semiconductors with no atom heavier than tellurium, r²SCAN's split-off energies were typically 5% under the measured ones (in Carrier and Wei, arXiv:cond-mat/0403409), while its gaps are usually too narrow, and its spin splittings have had only one test against measurement (Sakano et al., arXiv:1205.3005)."}, "notes": ["The bands, and so the gap, were made self-consistent with spin–orbit coupling, with no atom moved.", "The crystal has an inversion, which with time reversal keeps every level twofold, so no band's spins are split.", "Coordinates of k are in the reciprocal axes of the conventional cell.", "The remaining notes are on the crystal's structure and ground state.", "In our tests on oxides and fluorides of Cu or Ag that is beyond divalent, the gap in r²SCAN was typically 45 to 65% narrower than HSE06's, which may itself be too wide."], "caution": "The crystal's structure or ground state is in some doubt; see the notes after the results.", "structure": {"cell": {"a": 3.749, "b": 12.205, "c": 5.274}, "sites": [["Y", "4d", 0.2439, 0.0823, 0.25], ["Cu", "4d", 0.4154, 0.8266, 0.25], ["O", "4c", 0.3446, 0.25, 0], ["O", "8e", 0.2454, 0.5815, 0.5113]], "relaxed_in": "r²SCAN", "starting_structure": "a calculated one from the Alexandria database"}, "values": {"r²SCAN_gap_without_the_coupling_eV": 1.33, "r²SCAN_gap_with_the_coupling_eV": 1.33, "valence_top_at": "near k = (0.31, 0, 0)", "conduction_bottom_at": "near k = (0, 0, 0.42)", "valence_spin_splitting_meV": 0, "valence_spin_splitting_coefficient_α_eV_Å": 0, "conduction_spin_splitting_meV": 0, "conduction_spin_splitting_coefficient_α_eV_Å": 0}, "ground_state": {"method": "r²SCAN", "program": "dft", "energy_above_hull_meV_per_atom": 8, "magnetic_order": "none"}, "notes_on_the_results": {"notes": ["Without the coupling, neither edge is a threefold level that lies clear of the other bands, so no split-off energy is given.", "The remaining notes are on the crystal's structure and ground state.", "Only estimates put some other structures of this formula higher, so one may still be lower. They rest partly on a stored DFT result in the DFT code's r²SCAN+rVV10, shifted by a fit to the scale of the DFT code's r²SCAN, and partly on structures that a learned potential relaxed, and DFT didn't."]}, "run_times": {"this_property": ["r²SCAN+SOC single point with band energies (20 atoms, 40 k-points, with a search for the band edges): 6.7 min on 16 vCPUs (AMD EPYC)."]}}